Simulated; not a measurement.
{"formula": "BaSe", "space_group": "Fm-3m", "property": "doping limits", "method": {"name": "r²SCAN+rVV10 supercells of the charged native defects, at one k-point, corrected for their size, and set against HSE06's band edges", "program": "VASP 6.6.1, with our DFT code for the band edges and the permittivity, and pydefect 0.10.1 for the correction", "known_error": "Where two crystals' limits differed by 0.75 eV or more, the one with the lower value had reached the higher measured carrier density in 26 of 26 p-type pairs, mostly against three oxides, and 36 of 47 n-type ones, and in wide gaps the limits can be too hopeful by 0.7 eV or more."}, "notes": ["A limit is the Fermi level at which the first of these native defects costs nothing, and says nothing of whether a dopant dissolves or is shallow.", "The remaining notes are on the crystal's structure and ground state.", "The gap in r²SCAN+rVV10 is typically 20 to 30% too narrow, by our tests."], "caution": "Some of these results are doubtful; see the notes after them.", "values": {"host_band_gap_eV": 2.81, "p_type_limit_above_valence_band_eV": -0.47, "n_type_limit_below_conduction_band_eV": -1.63, "growth_for_these_limits": "the best for each doping"}, "structure": {"cell": {"a": 6.609}, "sites": [["Ba", "4a", 0, 0, 0], ["Se", "4b", 0.5, 0.5, 0.5]], "relaxed_in": "r²SCAN+rVV10", "starting_structure": "a measured one from the Crystallography Open Database"}, "ground_state": {"method": "r²SCAN+rVV10", "program": "our DFT code", "energy_above_hull_meV_per_atom": 0, "magnetic_order": "none"}, "notes_on_the_results": {"notes": ["The limits are from vacancies of Ba and Se; interstitial Ba and Se; the antisites Se on Ba and Ba on Se. Net charges are in brackets, with any spin. With its electrons paired, each is taken at its usual charges, or, if it has none, at growing charges of both signs, up to one that is too great for it, and beyond 4 only as far as its ions' full charges lead. Unpaired electrons are tried where one of those states has a level for them. A listed state needn't be the defect's stable one anywhere in the gap, and at a high charge may include carriers that the host traps beside it. The supercell has 54 atoms, and its images lie 14.0 Å apart. There, at one mean-value k-point, away from Γ, VASP relaxed 39 defect structures with PBEsol, and then, with r²SCAN+rVV10, each defect's best at each charge that it held. A relaxation stops, often at its first step in the second functional, once it is predicted to gain under 4 meV more in the first or 8 meV in the second, and that gain is counted. One that runs out of steps may have up to 50 meV left. The size correction (after Kumagai and Oba) uses a static permittivity of 11.9.", "Aligned by the mean electrostatic potential, HSE06's valence-band top lies 0.32 eV below r²SCAN+rVV10's, and its conduction-band bottom 0.26 eV above r²SCAN+rVV10's, whose gap is 2.23 eV with the supercell's settings. The chemical potentials are bounded by the crystal's competing phases, calculated in our DFT code with r²SCAN+rVV10 at 0 K. Any lower form of its own formula is ignored.", "p-type limit: −0.47 eV, counted from the valence-band top into the gap, and so inside the band. Only with the Fermi level there would the Se vacancy (2+) and Se on Ba (2+) cost nothing. In a gap this wide, the error in that edge leaves it open whether p-type doping is hindered. This is in the growth that favours p-type doping most, with chemical potentials, counted from the elements at 0 K, of −4.64 eV for Ba and −0.15 eV for Se.", "In that growth, with the Fermi level at the valence-band top, the formation energies, in the order in which the donors would pin it, are 0.93 eV for the Se vacancy (2+), 0.93 eV for Se on Ba (2+), 4.70 eV for Ba on Se (4+), 1.43 eV for Se on Ba (+, spin 1/2), 3.13 eV for interstitial Ba (2+), 5.57 eV for Ba on Se (3+, spin 1/2), 2.37 eV for the Se vacancy (+, spin 1/2), 7.44 eV for Ba on Se (2+, spin 1), 5.71 eV for interstitial Ba (+, spin 1/2) and 9.71 eV for Ba on Se (+, spin 1/2). Around the Se vacancy (2+), its 6 nearest Ba (at first 3.30 Å away) move about 0.2 Å outwards.", "n-type limit: −1.63 eV, counted from the conduction-band bottom into the gap, and so inside the band. Only with the Fermi level there would Ba on Se (3−, spin 1/2) and the Ba vacancy (2−) cost nothing. This is in the growth that favours n-type doping most, with chemical potentials, counted from the elements at 0 K, of −0.10 eV for Ba and −4.69 eV for Se.", "In that growth, with the Fermi level at the conduction-band bottom, the formation energies, in the order in which the acceptors would pin it, are 4.88 eV for Ba on Se (3−, spin 1/2), 3.25 eV for the Ba vacancy (2−), 3.71 eV for Ba on Se (2−), 9.62 eV for Se on Ba (4−), 5.52 eV for interstitial Se (2−), 8.85 eV for Se on Ba (3−, spin 1/2), 3.73 eV for Ba on Se (−, spin 3/2), 8.18 eV for Se on Ba (2−), 5.62 eV for the Ba vacancy (−, spin 1/2), 5.98 eV for interstitial Se (−, spin 1/2) and 9.51 eV for Se on Ba (−, spin 1/2). Where a defect costs more at a greater charge, by these energies it never takes that charge with the Fermi level in the gap. Ba on Se (3−, spin 1/2) has 6 Ba at 3.38 to 3.45 Å, where Se had 6 Ba at 3.30 Å.", "HSE06 often falls short in a gap this wide. DD-RSH-CAM, a hybrid whose exact exchange follows the crystal's screening in r²SCAN, puts the band edges 3.4 eV apart, by our DFT code and without spin–orbit coupling. With its edges in place of HSE06's, the same defects would give a p-type limit of −0.11 eV. In our tests on four oxides and nitrides, published n-type limits lay within about 0.2 eV of DD-RSH-CAM's, and three p-type ones between the two hybrids'.", "Se on Ba (4+) and Se on Ba (3+) are left out, since each doesn't hold that charge here, and takes electrons from the valence band or from distant atoms. The Se vacancy (2−), the Se vacancy (−) and Ba on Se (4−) are left out, since each doesn't hold that charge here, and gives electrons to the conduction band or to distant atoms. Whether a defect holds a charge was tested only in PBEsol or r²SCAN, so a state that is left out might be held with the Fermi level between r²SCAN's band edge and HSE06's. Both limits lie beyond r²SCAN's own band edges, so such a state could pin the Fermi level sooner. A hole or an electron in a wide orbital that is made of a band's own states is taken to move with that band's edge from r²SCAN to HSE06. The formation energies above include that change, which is 0.26 eV for interstitial Ba (+, spin 1/2), 0.32 eV for the Ba vacancy (−, spin 1/2), 0.26 eV for Ba on Se (−, spin 3/2) and 0.53 eV for Ba on Se (3−, spin 1/2). Far inside a band, a charge state that wasn't calculated can form first. So may one that the defect doesn't hold at the band's edge. Such a limit can therefore be too hopeful, by up to about 1 eV."]}, "run_times": {"this_property": ["Our DFT code, r²SCAN single point, 2 runs (2 atoms): 5 s (5×5×5 k-mesh) and 5 s (8×8×8 k-mesh) on 4 vCPUs (AMD EPYC).", "Our DFT code, r²SCAN single point with band energies, 4 runs (2 atoms): from 4 s (5×5×5 k-mesh, bands at 11 k-points) to 6 s (5×5×5 k-mesh, bands at 47 k-points) on 4 vCPUs (AMD EPYC), summing to 20 s.", "Our DFT code, HSE06 single point with band energies (2 atoms, 5×5×5 k-mesh, bands at 2 k-points): 10 s on 16 vCPUs (AMD EPYC).", "Our DFT code, r²SCAN DFPT Γ-point phonons, permittivity and Born charges with their ground state (2 atoms, 6×6×6 k-mesh, further k-points of its own for the field's response): 13 s on 4 vCPUs (AMD EPYC).", "pydefect, finite-size charge corrections, 64 runs: 2 to 3 s each on 4 vCPUs, summing to 2.7 min.", "Our DFT code, r²SCAN DFPT permittivity and Born charges with their ground state (2 atoms, 6×6×6 k-mesh, further k-points of its own for the field's response): 9 s on 4 vCPUs (AMD EPYC).", "Our DFT code, RPA@r²SCAN dielectric matrix at one q-point with its ground state (2 atoms, 2×2×2 k-mesh, 648 empty bands, 150 eV screening cutoff): 5 s on 4 vCPUs (AMD EPYC).", "Our DFT code, DD-RSH-CAM single point (2 atoms, 5×5×5 k-mesh): 7 s on 16 vCPUs (AMD EPYC).", "Our DFT code, DD-RSH-CAM's screened stand-in single point with band energies (2 atoms, 5×5×5 k-mesh, bands at 2 k-points): 15 s on 16 vCPUs (AMD EPYC).", "Its runs, timed or not, include those on the perfect crystal, and any on an element, but not those behind its hull of competing phases."]}}